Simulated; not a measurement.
{"material": "amorphous Al₇₄P₁₆Si₁₀ oxide", "family": "silicate glasses and oxynitrides", "design": {"base": "Al", "second": "P", "second_percent": 16, "third": "Si", "third_percent": 10, "fourth": null, "fourth_percent": 0, "nitrogen": 0}, "nominal_atomic_percent": {"Al": 27.31, "O": 63.1, "P": 5.9, "Si": 3.69}, "method": "The learned potential PET-MAD-S 1.6 cooled 6 melts of about 102 atoms (starting temperature 3200 to 3700 K) at 71 to 82 K/ps, with its pressure corrected to DFT's, to 45% of their starting temperature, and then to 300 K in a few ps. r²SCAN+rVV10 then relaxed each glass's atoms and volume at 0 K. Springs kept the hot anions from pairing. So fast a quench leaves more disorder than a real glass has, and the composition may really crystallise or unmix. VASP then calculated the cells in r²SCAN+rVV10 at one k-point, without spin. A cell counts as relaxed if no force is over 0.15 eV/Å. A learned potential proposes how the ions follow a strain or a field, and directions in which it slides are pinned. That can leave one cell's modulus a fifth too high. The moduli are Voigt's averages, an upper bound. Neighbours are counted within 1.32 times the cation's usual distance to its three nearest anions, and their means are over the cations. The mean bond length averages each kind of bond's median. The formation energy is from the elements' crystals and molecules, whose runs had their own cutoff and k-meshes, with no correction. The electrons' responses are plain r²SCAN's. The spectrum is of independent electrons on a finer mesh, with the empty bands raised by HSE06's shift. Tauc's line is fitted where α is 30,000 to 200,000 per cm, and no gap is given where it ends well below the cells' lowest transitions. The index is at 633 nm, from ε∞ in a finite field, with that spectrum's dispersion.", "check_against_measurements": {"summary": "Against measurements on dense films and bulk glasses of oxides and oxynitrides, this method's mean error, and its root-mean-square error in a change, were: density 1% low and 5% (45 cases); Young's modulus 18% low and 21% (29 cases); index 1% high and 3% (34 cases); dielectric constant κ 3% low and 37% (76 cases); Tauc gap 13% low and 23% (31 cases, and 1 with no value). Over amorphous materials of all sorts, they were 1% high and 2% for 50 bond lengths, and 1% high and 13% for 53 coordination numbers. No formation energy or thermal conductivity was compared.", "properties": {"density": {"bar": "met", "least_change_taken_as_resolved": "12%"}, "Young's modulus": {"bar": "missed, with an error in a change of 21% (23% among films), against a bar of 11% and 64% for predicting no change", "least_change_taken_as_resolved": "26%"}, "refractive index": {"bar": "missed, with an error in a change of 4.1% among films, against a bar of 3.5% and 19% for predicting no change", "least_change_taken_as_resolved": "7%"}, "dielectric constant κ": {"bar": "missed, with an error in a change of 37% (45% among films), against a bar of 15% and 90% for predicting no change", "least_change_taken_as_resolved": "45%"}, "Tauc gap": {"bar": "missed, with an error in a change of 23%, against a bar of 9% and 39% for predicting no change", "least_change_taken_as_resolved": "26%"}, "mean bond length": {"bar": "missed, with an error in a change of 2.7% among films, against a bar of 2% and 22% for predicting no change", "least_change_taken_as_resolved": "4%"}, "mean coordination number": {"bar": "missed, with an error in a change of 13% (15% among films), against a bar of 10% and 69% for predicting no change", "least_change_taken_as_resolved": "17%"}}}, "density_g_per_cm3": {"mean": 2.917, "standard_error": 0.027, "cells": 6}, "youngs_modulus_gpa": {"mean": 120.516, "standard_error": 1.934, "cells": 6}, "refractive_index": {"mean": 1.61, "standard_error": 0.009, "cells": 4}, "static_dielectric_constant": {"mean": 6.651, "standard_error": 0.191, "cells": 4}, "tauc_gap_ev": {"mean": 6.246, "standard_error": 0.047, "cells": 4}, "mean_coordination": {"mean": 4.379, "standard_error": 0.007, "cells": 6}, "mean_bond_length_angstrom": {"mean": 1.748, "standard_error": 0.002, "cells": 6}, "formation_energy_ev_per_atom": {"mean": -3.039, "standard_error": 0.004, "cells": 6}, "reuss_lower_bound_on_youngs_modulus_gpa": 107.461, "neighbours": {"Al": {"O": {"number": 4.512, "median_distance_angstrom": 1.805}}, "O": {"Al": {"number": 1.954, "median_distance_angstrom": 1.805}, "P": {"number": 0.371, "median_distance_angstrom": 1.527}, "Si": {"number": 0.237, "median_distance_angstrom": 1.626}}, "P": {"O": {"number": 4.0, "median_distance_angstrom": 1.527}}, "Si": {"O": {"number": 4.0, "median_distance_angstrom": 1.626}}}, "spectrum": {"note": "Near and below the gap it includes the defect states that so fast a quench leaves.", "photon_energy_ev": [5.2, 5.7, 6.2, 6.7, 7.2, 7.7, 8.2, 8.7, 9.2], "epsilon_2": [0.0, 0.001, 0.018, 0.049, 0.151, 0.276, 0.493, 0.683, 0.868]}, "notes_on_the_results": {"remarks": ["HSE06's highest filled and lowest empty levels at Γ, which may be a defect's, lie 5.79, 5.04, 5.82, 5.96 eV apart in the cells. It puts the six levels on each side of the gap 1.16 eV further apart, on average, than r²SCAN does.", "Tauc's line is fitted to the cells' mean r²SCAN spectrum of independent electrons, raised by that much, where α is 30,000 to 200,000 cm⁻¹. α first reaches 10,000 cm⁻¹ at 6.75 eV and 100,000 cm⁻¹ at 8.15 eV.", "The cells' own indices are 1.627, 1.625, 1.598, 1.591, and those cells' mean density is 2.919 g/cm³."]}, "run_times": ["melt and quench on the learned potential PET-MAD-S 1.6 (with VASP's single points, to correct its pressure), 6 runs (100 to 103 atoms): 5,012 to 8,479 s each on 4 vCPUs (AMD EPYC).", "r²SCAN+rVV10 relaxation in VASP, 6 runs (100 to 103 atoms): 224 to 359 s each on 16 vCPUs (AMD EPYC, Intel Xeon).", "r²SCAN response to a field in VASP, 4 runs (100 to 103 atoms): 802 to 1,110 s each on 16 vCPUs (AMD EPYC).", "r²SCAN+rVV10 force constants in VASP, 4 runs (100 to 103 atoms): 434 to 740 s each on 16 vCPUs (AMD EPYC, Intel Xeon).", "r²SCAN+rVV10 elastic constants in VASP, 6 runs (100 to 103 atoms): 522 to 833 s each on 16 vCPUs (AMD EPYC, Intel Xeon).", "HSE06 levels in VASP, 4 runs (100 to 103 atoms): 85 to 148 s each on 16 vCPUs (AMD EPYC, Intel Xeon).", "r²SCAN optical spectrum in VASP, 4 runs (100 to 103 atoms): 532 to 639 s each on 16 vCPUs (AMD EPYC, Intel Xeon)."]}